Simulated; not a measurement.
{"formula": "BaSrZn2O2Se2", "space_group": "P3m1", "property": "point defect", "of": {"defect": "Se vacancy", "site": ["Se", "1a", 0, 0, 0.6974]}, "method": {"name": "HSE06 supercell at one k-point, with the atoms held where r²SCAN left them after a search in PBEsol, and corrected for its size", "program": "VASP 6.6.1, with our DFT code for the band gap and the permittivities, and pydefect 0.10.1 for the correction", "known_error": "Seven anion vacancies' levels were 0.5 eV from measured ones on average."}, "notes": ["Only the nearest neighbours are listed, so longer bonds may be left out.", "The remaining notes are on the crystal's structure and ground state.", "The gap in r²SCAN is typically 20 to 30% too narrow, by our tests."], "caution": "Some of these results are doubtful; see the notes after them.", "values": {"host_band_gap_eV": 3.14, "stable_charges": [2, 0, -1], "transition_levels": [{"charges": "+2/0", "above_valence_band_eV": 1.9, "below_conduction_band_eV": 1.23}, {"charges": "0/-1", "above_valence_band_eV": 3.09, "below_conduction_band_eV": 0.05}]}, "structure": {"cell": {"a": 4.091, "c": 12.048}, "sites": [["Ba", "1a", 0, 0, 0], ["Sr", "1b", "1/3", "2/3", 0.4996], ["Zn", "1c", "2/3", "1/3", 0.2891], ["Zn", "1c", "2/3", "1/3", 0.7716], ["O", "1c", "2/3", "1/3", 0.4456], ["O", "1c", "2/3", "1/3", 0.9285], ["Se", "1a", 0, 0, 0.6974], ["Se", "1b", "1/3", "2/3", 0.2145]], "relaxed_in": "r²SCAN", "starting_structure": "a calculated one from the Open Quantum Materials Database"}, "ground_state": {"method": "r²SCAN", "program": "our DFT code", "energy_above_hull_meV_per_atom": 24, "magnetic_order": "none"}, "notes_on_the_results": {"notes": ["Charges from +2 to −2 were calculated, in a supercell of 56 atoms whose images lie 10.8 Å apart. There, at one mean-value k-point, away from Γ, VASP relaxed 14 defect structures with PBEsol, and then, with r²SCAN, the best at each charge that the defect held. A relaxation stops, often at its first step in the second functional, once it is predicted to gain under 4 meV more in the first or 8 meV in the second, and that gain is counted. One that runs out of steps may have up to 50 meV left. The size correction (after Kumagai and Oba) uses a static permittivity of 9.0 to 11.9 by axis. Of two sites it is on the one that is lowest at a charge of +2, by 0.20 eV in PBEsol. Its other charges were started only there, and on another site its levels may differ.", "VASP then ran HSE06 on five of the defect's structures and on the perfect cell, with the atoms held. Those are the states that were stable in r²SCAN or might become so, and the hybrid hasn't tested any other charge. The valence-band top is the perfect cell's highest level, moved by r²SCAN's step from its k-point to the true top, and the gap of 3.1 eV is HSE06's by our DFT code.", "As the Fermi level rises through the gap, the defect's charge goes from +2 to 0, then −1. (+2/0) lies 1.90 eV above the valence-band top and 1.23 eV below the conduction-band bottom. It takes more than one electron at once (negative U), and there the charge +1 lies 0.20 eV higher. (0/−1) lies 3.09 eV above the valence-band top and 0.05 eV below the conduction-band bottom.", "Counting from the valence-band top, the study from r²SCAN's energies, in the same gap, has (+2/0) at 1.79 eV; (0/−1) at 2.98 eV.", "At a charge of +2, its 3 nearest Zn (at first 2.53 Å away) move about 0.55 Å outwards. At a charge of 0, its 3 nearest Zn (at first 2.53 Å away) move by up to 0.5 Å outwards and 0.6 Å inwards. At a charge of −1, with one unpaired electron and 38% of the atoms' spin on one Zn, one Zn atom nearby moves 1.0 Å towards the site, and then has 1 O at 1.92 Å and 1 Se at 2.70 Å, while one other Zn atom moves 0.6 Å towards the site.", "The level (0/−1) lies so near the conduction-band bottom that the charge −1 may not be stable. HSE06 often makes so wide a gap too narrow, by a few tenths of an eV or, in the widest, by over 2 eV, so levels may lie further from one edge or both than is given, and one just inside the true gap may be missed."]}, "run_times": {"this_property": ["Our DFT code, r²SCAN single point (8 atoms, 72 k-points): 9 s on 4 vCPUs (AMD EPYC).", "Our DFT code, HSE06 single point (8 atoms, 72 k-points): 26 s on 16 vCPUs (AMD EPYC).", "Our DFT code, r²SCAN single point with band energies (8 atoms, 144 k-points, bands at 4 k-points): 9 s on 4 vCPUs (AMD EPYC).", "Our DFT code, r²SCAN DFPT Γ-point phonons, permittivity and Born charges with their ground state (8 atoms, 144 k-points, further k-points of its own for the field's response): 45 s on 16 vCPUs (AMD EPYC).", "pydefect, finite-size charge corrections, 19 runs: 2 to 3 s each on 4 vCPUs, summing to 41 s.", "Its runs, timed or not, include those on the perfect crystal, and the semilocal search for the defect's structures."]}}